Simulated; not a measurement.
{"formula": "Ca3PdSb3", "space_group": "C2/m", "property": "orbital make-up of the electronic states", "method": {"name": "r²SCAN+rVV10, with Löwdin's projections of the states", "program": "our DFT code", "known_error": "In our tests on 61 crystals, our DFT code and VASP agreed within 0.05 eV on a centre and 1 point on a share nine times in ten, but another choice of orbitals often changes a share by 10 to 60% of itself, and typically moves a centre by 0.1 eV, or by 0.3 for an early metal's d and 0.7 for a metal's p."}, "notes": ["Our DFT code projects the states on free atoms' orbitals, made orthogonal by Löwdin's method, and our own script averages over energy, so counts and shares are approximate.", "A shell's centre is the mean energy of the middle 80% of its filled states, over all its element's atoms, and its marks are the means around their 10% and 90% points. Its count includes its share of the bonds, so a formally empty shell has one too.", "Energies are from the Fermi level, and states are counted down to −12 eV, or −17 for Sb 5s and Sb 5p. A shell may have gaps between its marks, so its centre is a mean and needn't be a level. Weight in a distant band can pull a mark far out, and the centre too.", "Densities of states are of both spins, and are converged to about 5%, except beside narrow peaks and in dips. Those at the Fermi level are averaged over about 0.1 eV, so beside a steep edge they take in its tail.", "The rest of the states lies in shells that aren't named, such as most elements' outer s, or in no orbital, as between the atoms. Most metals' empty p shells aren't projected on, so their neighbours' counts and shares take in part of that weight.", "The empty d shell of Ca is projected on for the shares, and not for the counts.", "The d shell of Ca is wide enough to take in part of the neighbours' states, so its weight at the Fermi level can be too high.", "These states are calculated without spin–orbit coupling, which would split Sb 5p."], "values": {"filled_shells": {"Pd 4d": {"electrons_per_atom": 9.5, "centre_eV": -3.2, "lower_mark_eV": -4.4, "upper_mark_eV": -1.6}, "Sb 5s": {"electrons_per_atom": 1.7, "centre_eV": -9.6, "lower_mark_eV": -10.7, "upper_mark_eV": -6.1}, "Sb 5p": {"electrons_per_atom": 4.3, "centre_eV": -2.76, "lower_mark_eV": -4.7, "upper_mark_eV": -0.8}}, "states_at_the_fermi_level_per_eV_per_atom": 0.38, "mean_states_per_eV_per_atom_in_ranges_from_the_fermi_level": {"−1.5 to 0 eV": 0.44, "−0.3 to 0 eV": 0.33, "0 to 0.3 eV": 0.33, "0 to 1.5 eV": 0.39}, "shares_at_the_fermi_level_percent": {"Sb 5p": 50, "Ca 3d": 29, "Pd 4d": 10, "Sb 5s": 4, "the rest": 7}, "states_at_the_fermi_level_per_eV_per_atom_of_its_element": {"Ca 3d": 0.26, "Pd 4d": 0.26, "Sb 5s": 0.035, "Sb 5p": 0.45}}, "structure": {"cell": {"a": 11.522, "b": 4.537, "c": 14.843, "beta": 106.55}, "sites": [["Ca", "4i", 0.0438, 0, 0.3898], ["Ca", "4i", 0.0707, 0, 0.9148], ["Ca", "4i", 0.2569, 0, 0.2309], ["Pd", "4i", 0.2609, 0, 0.602], ["Sb", "4i", 0.3421, 0, 0.9204], ["Sb", "4i", 0.3629, 0, 0.4498], ["Sb", "4i", 0.4531, 0, 0.759]], "relaxed_in": "r²SCAN+rVV10", "starting_structure": "a calculated one from the Alexandria database"}, "ground_state": {"method": "r²SCAN+rVV10", "program": "our DFT code", "energy_above_hull_meV_per_atom": 66, "magnetic_order": "none"}, "notes_on_the_results": {"notes": ["Within 1.5 eV of the Fermi level the density of states, per eV and atom and averaged over about 0.1 eV, is highest (0.61) at the lower end of that range. Within 1.5 eV of the Fermi level it is lowest (0.25) at −0.30 eV."]}, "run_times": {"this_property": ["Our DFT code, r²SCAN+rVV10 single point with density of states, 2 runs (14 atoms, 9×9×9 k-mesh, 16×16×16 k-mesh for the density of states): 4.8 to 7.1 min each on 16 vCPUs.", "Of these, the runs added for the analysis of the shells (methods run: r²SCAN+rVV10) used 1.9 vCPU-hours.", "Of these, the runs added for the analysis of the Fermi level (methods run: r²SCAN+rVV10) used 77 vCPU-minutes.", "A calculation may also rest on runs that weren't added for it."]}}